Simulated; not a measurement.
{"formula": "Ba2PdCl6", "space_group": "P2_1/c", "property": "band gap", "method": {"name": "HSE06, without phonons or spin–orbit coupling, but for the values that name the coupling", "program": "dft", "known_error": "We have no test on such crystals, and in our tests on nine compounds of Pd, Pt or Ir without moments, none an oxide, fluoride or chloride, HSE06 missed the measured gap by 0.3 eV on average, either way."}, "notes": ["If this gap lies between the filled and the empty d levels of Pd, excitations within that shell can absorb light far below it.", "HSE06's band edges were sought on its k-mesh, at points where the ground state's bands lie at or near their edges, and where its own levels pointed to a narrower gap. So a place that symmetry doesn't fix is usually taken from those bands, and is only rough.", "Coordinates of k are in the reciprocal axes of the conventional cell."], "values": {"band_gap_eV": 3.3, "gap_type": "indirect", "valence_top_at": "zone-boundary point k = (0.5, 0, 0)", "conduction_bottom_at": "zone-boundary point k = (0, 0.5, 0)", "least_direct_gap_eV": 3.36, "least_direct_gap_at": "near k = (0.5, 0, −0.33)", "band_gap_with_spin_orbit_eV": 3.24}, "structure": {"cell": {"a": 9.343, "b": 6.056, "c": 8.857, "beta": 90.59}, "sites": [["Ba", "4e", 0.2739, 0.0699, 0.6274], ["Pd", "2a", 0, 0, 0], ["Cl", "4e", 0.0351, 0.1905, 0.3505], ["Cl", "4e", 0.2412, 0.58, 0.4799], ["Cl", "4e", 0.4197, 0.0834, 0.3238]], "relaxed_in": "r²SCAN+rVV10", "starting_structure": "a calculated one from the Open Quantum Materials Database"}, "ground_state": {"method": "r²SCAN+rVV10", "program": "dft", "energy_above_hull_meV_per_atom": 13, "band_gap_eV": 1.95, "magnetic_order": "none"}, "notes_on_the_results": {"notes": ["The gap with spin–orbit coupling is HSE06's, less the 0.06 eV that the coupling takes from the gap in r²SCAN on this structure."]}, "run_times": {"this_property": ["HSE06 single point with band energies (18 atoms, 24 k-points, bands at 7 k-points): 28 s on 32 vCPUs (Intel Xeon).", "r²SCAN single point (18 atoms, 24 k-points): 24 s on 4 vCPUs (Intel Xeon).", "r²SCAN single point (18 atoms, 72 k-points): 14 s on 16 vCPUs (Intel Xeon).", "r²SCAN single point with band energies, 2 runs (18 atoms, 24 k-points): 16 s (bands at 56 k-points) and 23 s (bands at 73 k-points) on 16 vCPUs (Intel Xeon).", "r²SCAN single point with band energies (18 atoms, 24 k-points, bands at 9 k-points): 29 s on 4 vCPUs (Intel Xeon).", "r²SCAN+SOC single point with band energies (18 atoms, 24 k-points, with a search for the band edges over many further k-points): 26 s on 16 vCPUs (Intel Xeon).", "Together these used 40 vCPU-minutes.", "Of these, the runs added for a study of the band edges with spin–orbit coupling (methods run: r²SCAN, r²SCAN+SOC) used 25 vCPU-minutes.", "A calculation may also rest on runs that weren't added for it."]}}